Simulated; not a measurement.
{"formula": "IrGe", "space_group": "Pnma", "property": "relaxed structure and ground state", "method": {"name": "r²SCAN0", "program": "dft", "in_general": "The crystal is relaxed with density functional theory in a plane-wave PAW code, using r²SCAN0, a hybrid of r²SCAN with a quarter of exact exchange, with spin. DFT starts from a learned potential's guess (PET-MAD or PET-OMat) where that lies near the starting structure, and from the starting structure too where the guess goes far. A few collinear magnetic orders are tried wherever a moment survives, and the relaxation keeps the starting symmetry unless such an order lowers it. All this is at 0 K, for perfectly ordered crystals, without zero-point energy, spin–orbit coupling, a Hubbard U or long-range dispersion forces. Here r²SCAN relaxes each crystal first and searches its magnetic orders. r²SCAN0 then relaxes it again on a coarser k-mesh, and its energy is corrected to the usual mesh by the change that r²SCAN shows between the two. In HSE06, where we tested it, that leaves an error of about 2 meV per atom in an insulator, and up to 20 in a metal. Where both functionals give a crystal no moments and a gap of over 0.15 eV, and r²SCAN shows that the coarser mesh displaces its structure, that is corrected in the same way."}, "notes": ["r²SCAN0 began from r²SCAN's result, and ran on a coarser k-mesh. Its energy is corrected to the usual mesh by the change that r²SCAN shows between the two, which in a metal leaves it uncertain by 5 to 20 meV per atom."], "structure": {"cell": {"a": 5.559, "b": 3.5, "c": 6.258}, "sites": [["Ir", "4c", -0.0001, 0.25, 0.2083], ["Ge", "4c", 0.1896, 0.25, 0.5748]], "relaxed_in": "r²SCAN0", "starting_structure": "a measured one from the Crystallography Open Database", "before_relaxation": {"space_group": "Pnma", "cell": {"a": 5.611, "b": 3.49, "c": 6.281}, "sites": [["Ir", "4c", 0.01, 0.25, 0.192], ["Ge", "4c", 0.185, 0.25, 0.59]]}}, "values": {"volume_Å3_per_atom": 15.22, "density_g_per_cm3": 14.45, "formation_energy_eV_per_atom": -0.498, "band_gap_eV": 0.0, "magnetic_order": "none"}, "measured": ["Measured at an unlisted temperature: a = 5.611 Å, b = 3.490 Å and c = 6.281 Å (Wyckoff, Crystal Structures, volume 1, 1963; COD 9008933). The relaxed volume is 1.0% smaller. In the measured cell, the relaxed fractional coordinates put every atom within 0.12 Å of its measured place."], "notes_on_the_results": {"notes": ["Relaxed IrGe: space group Pnma, 8 atoms in the primitive cell, 15.22 Å³ per atom, 14.45 g/cm³", "Neighbours: Ir has 6 Ge at 2.45 to 2.60 Å and 4 Ir (2 at 2.83 and 2 at 3.14 Å). Ge has 6 Ir at 2.45 to 2.60 Å and 2 Ge at 2.90 Å.", "Formation energy: −0.498 eV per atom, from fcc Ir (space group Fm-3m) and Ge (space group Fd-3m).", "Magnetism: no moments. No lower state with moments came from a search in r²SCAN, or from a start with high spins in r²SCAN0.", "r²SCAN had relaxed the crystal to 15.63 Å³ per atom.", "Band gap (r²SCAN0): none, so it is a metal."]}, "run_times": {"this_calculation": ["r²SCAN single point, 7 runs (8 atoms): from 5 s (108 k-points) to 22 s (72 k-points, spin-polarised) on 4 vCPUs, summing to 95 s.", "r²SCAN relaxation (8 atoms, 320 k-points, 6 steps): 6 s on 16 vCPUs (AMD EPYC).", "r²SCAN relaxation (8 atoms, 672 k-points, 6 steps): 67 s on 4 vCPUs (Intel Xeon Platinum 8259CL).", "r²SCAN0 single point, 3 runs (8 atoms, 108 k-points): from 1.7 min (spin-polarised) to 3.8 min on 16 vCPUs, summing to 8.3 min.", "r²SCAN0 relaxation (8 atoms, 108 k-points, 8 steps): 5.6 min on 16 vCPUs (Intel Xeon).", "Together these used 3.9 vCPU-hours."]}}